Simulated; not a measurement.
{"formula": "KSnH", "space_group": "P2_1/m", "property": "refractive index and optical absorption", "method": {"name": "r²SCAN+rVV10 by independent particles, moved to HSE06's gap, without excitons, local fields, phonons or spin–orbit coupling", "program": "dft", "known_error": "In our tests on 54 crystals with direct gaps over 1.2 eV, it missed the refractive index measured below the gap by 3% on average, while Abbe numbers were about a quarter too high, and absorption near the edge was often only half the measured."}, "notes": ["Local fields would lower the index and the absorption most for light polarised perpendicular to its layers. In our tests on four layered semiconductors, that index less the one within the layers was 0.2 to 0.6 too high, so a large birefringence may be half the real one, and a small one many times too small or of the wrong sign.", "Coordinates of k are in the reciprocal axes of the conventional cell."], "caution": "The crystal's structure or ground state is in some doubt; see the notes after the results.", "values": {"refractive_index_at_long_wavelengths": 2.81, "electronic_permittivity": 8.12, "refractive_index_at_589_nm": 3.34, "refractive_index_at_589_nm_by_polarisation": {"at 5° from a": 2.46, "nearly perpendicular to the ab plane": 3.08, "along b": 4.49}, "birefringence_at_long_wavelengths": 1.113, "birefringence_at_589_nm": 2.037, "abbe_number": null, "onset_of_direct_absorption_at_1_per_μm_eV": 0.93, "onset_above_band_gap_eV": 0.03, "onset_of_direct_absorption_at_10_per_μm_eV": 1.77, "direct_absorption_at_589_nm_per_μm": 15, "efficiency_of_an_ideal_solar_cell_0.5_μm_thick_by_direct_absorption_percent": 27.7}, "structure": {"cell": {"a": 5.355, "b": 4.595, "c": 7.095, "beta": 112.5}, "sites": [["K", "2e", 0.1624, 0.25, 0.2858], ["Sn", "2e", 0.4126, 0.25, 0.857], ["H", "2e", 0.0852, 0.25, 0.8759]], "relaxed_in": "r²SCAN+rVV10", "starting_structure": "a guess, made by putting other elements into another crystal's structure, and relaxing or resizing it with learned potentials"}, "ground_state": {"method": "r²SCAN+rVV10", "program": "dft", "energy_above_hull_meV_per_atom": 0, "magnetic_order": "none"}, "notes_on_the_results": {"notes": ["Every transition is moved up by 0.20 eV, which makes the least direct gap 0.89 eV, as in HSE06. That is also its band gap.", "The transition across r²SCAN+rVV10's least direct gap, at the zone-boundary point k = (0, 0, 0.5), is allowed: its Kane energy 2|p|²/m is 1.01 eV, as a mean over polarisations.", "Some polarisation reaches 1 per μm at 0.89 eV, and at 2.18 eV all of them do, a spread of 1.28 eV. The first polarisation lies nearly perpendicular to the ab plane and the last at 11° from a, 86° apart.", "Up to 8 eV, the mean ε₂, smoothed by 0.1 eV, has peaks of 12 at 2.4 eV, 7.3 at 3.7 eV and 7.5 at 4.9 eV.", "Light of 589 nm lies above the direct gap, so the index there is the real part of a complex one, which we haven't tested and which can change fast with the wavelength. The mean index doesn't rise from 656 nm to 486, where it is 3.36 and 2.89, so it has no Abbe number.", "The mean indices, the absorption, its onsets and the efficiency are from n and k averaged over the three principal polarisations, whose permittivities are the eigenvalues of the complex tensor. The electronic permittivity is the mean of those eigenvalues in the static limit, and so needn't be the mean index squared. At 589 nm the three polarisations have indices of 2.46, 3.08 and 4.49, and coefficients 4πk/λ of 0.77, 8.6 and 36 per μm. The onsets that are given for single polarisations are for linear ones, which needn't be these. Where the polarisations differ much, a real film or powder can be far from their mean, depending on its grains' size and orientation.", "Sunlight (AM1.5G) offers 52.1 mA/cm² above the band gap of 0.89 eV, of which a film 500 nm thick on a mirror, with no reflection at its front, absorbs 49.7. With only the radiative loss of a perfect absorber with that gap, a film's efficiency would be 27.7%.", "The onsets share the error of HSE06's gap. In our tests on 27 semiconductors to which it gave under 1 eV, HSE06 missed the measured gap by 0.2 eV on average.", "The remaining notes are on the crystal's structure and ground state.", "At its size, the gap in r²SCAN+rVV10 is typically 20 to 40% too narrow, by our tests, and can be under half the real one."]}, "run_times": {"this_property": ["HSE06 single point with band energies (6 atoms, 96 k-points, bands at 6 k-points): 14 s on 16 vCPUs (AMD EPYC).", "r²SCAN+rVV10 single point with independent-particle optics (6 atoms, 216 k-points, 108-point k-mesh for the optics, 54 bands, k·p interpolation between the k-points): 28 s on 4 vCPUs (AMD EPYC).", "r²SCAN+rVV10 single point with independent-particle optics (6 atoms, 216 k-points, 1 k-point for the optics, 10 empty bands): 16 s on 4 vCPUs (AMD EPYC).", "Together these used 6.7 vCPU-minutes."]}}